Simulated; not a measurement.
{"formula": "Ba2CaUO6", "space_group": "C2/m", "property": "spin–orbit splittings at the band edges", "method": {"name": "r²SCAN with spin–orbit coupling", "program": "dft", "known_error": "In our tests on 11 semiconductors with no atom heavier than tellurium, r²SCAN's split-off energies were typically 5% under the measured ones (in Carrier and Wei, arXiv:cond-mat/0403409), while its gaps are usually too narrow, and its spin splittings have had only one test against measurement (Sakano et al., arXiv:1205.3005)."}, "notes": ["The bands, and so the gap, were made self-consistent with spin–orbit coupling, with no atom moved.", "The crystal has an inversion, which with time reversal keeps every level twofold, so no band's spins are split.", "Coordinates of k are in the reciprocal axes of the conventional cell.", "The remaining notes are on the crystal's structure and ground state.", "Where empty 5f levels set the gap, that in r²SCAN can be far narrower than a hybrid functional's, and we haven't tested it against measurement.", "With spin–orbit coupling a gap in r²SCAN is usually too narrow, so it needn't be nearer the real one than the gap without."], "values": {"r²SCAN_gap_without_the_coupling_eV": 2.44, "r²SCAN_gap_with_the_coupling_eV": 2.15, "valence_top_at": "zone-boundary point k = (1, 0, 0)", "conduction_bottom_at": "zone-boundary point k = (1, 0, −0.5)", "valence_spin_splitting_meV": 0, "valence_spin_splitting_coefficient_α_eV_Å": 0, "conduction_spin_splitting_meV": 0, "conduction_spin_splitting_coefficient_α_eV_Å": 0}, "structure": {"cell": {"a": 10.617, "b": 6.117, "c": 6.193, "beta": 125.52}, "sites": [["Ba", "4i", 0.2502, 0, 0.7431], ["Ca", "2a", 0, 0, 0], ["U", "2d", 0, 0.5, 0.5], ["O", "4i", 0.2652, 0, 0.1902], ["O", "8j", 0.0413, 0.2621, 0.3063]], "relaxed_in": "r²SCAN", "starting_structure": "a calculated one from the Alexandria database"}, "ground_state": {"method": "r²SCAN", "program": "dft", "energy_above_hull_meV_per_atom": 0, "magnetic_order": "none"}, "notes_on_the_results": {"notes": ["Without the coupling, the valence edge at the zone-boundary point k = (1, 0, 0) has three levels within 392 meV. With it, the second pair of levels there lies 277 meV lower than the first, and the third 646 meV lower. The closest fit to one threefold level has a split-off energy of 432 meV. That doesn't count as a value, since levels so far apart may be unrelated, and fit by chance.", "Without the coupling, the conduction edge isn't a threefold level that lies clear of the other bands, so it gets no split-off energy."]}, "run_times": {"this_property": ["r²SCAN+SOC single point with band energies (10 atoms, 60 k-points, with a search for the band edges over many further k-points): 21 s on 16 vCPUs (Intel Xeon)."]}}